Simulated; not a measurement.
{"formula": "Y5Sc", "space_group": "Cm", "property": "magnetic moments under pressure", "method": {"name": "r²SCAN, from cells of slightly less and more volume with the shape and atoms relaxed, at 0 K", "program": "dft", "known_error": "In our tests of r²SCAN on three strongly magnetic metals, the net moment's fall with pressure was within 12% of the measured one in two of them, but three times too small in YFe₂, and in 29 crystals whose d ln m/d ln V was 1 or more, another meta-GGA found no magnetic order in half, and typically differed by a factor of two in the rest."}, "notes": ["The remaining notes are on the crystal's structure and ground state.", "r²SCAN can give a metal moments that are too large, or that the real one lacks, and can choose the wrong order."], "caution": "The crystal's structure or ground state is in some doubt; see the notes after the results.", "structure": {"cell": {"a": 13.143, "b": 3.591, "c": 8.481, "beta": 104.87}, "sites": [["Y", "2a", 0, 0, 0], ["Y", "2a", 0.0523, 0, 0.6166], ["Y", "2a", 0.3264, 0, 0.6754], ["Y", "2a", 0.3813, 0, 0.2729], ["Y", "2a", 0.6615, 0, 0.3333], ["Sc", "2a", 0.7191, 0, 0.949]], "relaxed_in": "r²SCAN", "starting_structure": "a calculated one from the Alexandria database"}, "values": {"log_moment_slope_with_log_volume": 0.43, "hydrostatic_bulk_modulus_GPa": 42.5}, "ground_state": {"method": "r²SCAN", "program": "dft", "energy_above_hull_meV_per_atom": 24, "magnetic_order": "ferromagnetic", "kind_of_order_is_decided_in_this_method": false}, "notes_on_the_results": {"notes": ["With 2% less and more volume (steps of 0.02 in ln V), and the shape and atoms relaxed, in the same magnetic order, the pressure changes by +0.87 and −0.83 GPa, which is a bulk modulus of 42.5 GPa. Each 1% of volume changes a by 0.36%, b by 0.31% and c by 0.34%, and the angles too.", "The integral of the spin density's size, which is 0.71 μB per atom, changes by −0.95% when squeezed and by +0.76% when stretched, so d ln m/d ln V is 0.43. The net moment changes by −0.038 and +0.030 μB per formula unit.", "The remaining notes are on the crystal's structure and ground state.", "The magnetic order is undecided, since the lowest states are too close to rank with confidence."]}, "run_times": {"this_property": ["r²SCAN relaxation in a fixed cell, 9 runs (6 atoms, 480 k-points, spin-polarised): from 31 s (2 steps) to 2.0 min (3 steps) on 16 vCPUs, summing to 13 min."]}}